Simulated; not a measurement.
{"formula": "Na2Ti3O7", "space_group": "P2_1/m", "property": "the electronic and static permittivities, Born charges and optical vibrations at Γ", "method": {"name": "the dielectric response, starting from the crystal as relaxed in RPBE", "program": "our DFT code", "run_in": "RPBE", "as_run": ["Our DFT code calculated the response to a field and the vibrations at Γ by perturbation theory in RPBE, for the relaxed crystal."], "by_quantity": ["birefringence: RPBE, of the electrons alone, at long wavelengths; in size", "refractive index: RPBE, of the electrons alone, at long wavelengths"], "in_general": "Perturbation theory gives the electronic permittivity and, except in most magnets, the Born charges. Where it can't take the ground state's functional, another stands in. Harmonic vibrations give the ions' part. Against measurements, r²SCAN's electronic permittivity was typically 5% off (HSE06's 2%), at worst 31% high or 66% low, and the top frequency 3%. Across 120 crystals, r²SCAN's static permittivity was typically 4% off below 20, and 21% above. Our DFT code gives the electrons' response and force constants. A repeat uses VASP. Our own scripts take slopes where runs give only forces or Berry phases, impose symmetry and sum rules, find the modes, and apply Gonze and Lee's formulas."}, "notes": ["Our DFT code calculated the response to a field and the vibrations at Γ by perturbation theory in RPBE, for the relaxed crystal."], "values": {"electronic_permittivity": 4.43, "static_permittivity": 42.2, "refractive_index": 2.105, "birefringence": 0.31, "lowest_optical_vibration_at_Γ_in_cm⁻¹": 58, "highest_vibration_at_Γ_without_the_longitudinal_shift_in_cm⁻¹": 853, "highest_vibration_at_Γ_with_the_longitudinal_shift_in_cm⁻¹": 891}, "structure": {"cell": {"a": 8.775, "b": 3.84, "c": 9.348, "beta": 101.73}, "sites": [["Na", "2e", 0.0041, 0.25, 0.1559], ["Na", "2e", 0.1808, 0.25, 0.5973], ["Ti", "2e", 0.5324, 0.25, 0.2777], ["Ti", "2e", 0.647, 0.25, 0.9838], ["Ti", "2e", 0.744, 0.25, 0.6706], ["O", "2e", 0.3084, 0.25, 0.3196], ["O", "2e", 0.4154, 0.25, 0.045], ["O", "2e", 0.5129, 0.25, 0.7522], ["O", "2e", 0.6519, 0.25, 0.458], ["O", "2e", 0.7172, 0.25, 0.1845], ["O", "2e", 0.8212, 0.25, 0.9085], ["O", "2e", 0.9378, 0.25, 0.6544]], "relaxed_in": "RPBE", "starting_structure": "a measured one from the Crystallography Open Database"}, "notes_on_the_results": {"notes": ["Electronic permittivity ε∞, with the ions held: 4.79 along b, and from 3.61 to 4.89 in the plane of a and c, with a mean of 4.43. Well below the gap and above the vibrations, the mean gives a refractive index of 2.105, and the birefringence is 0.310.", "Born charges in e, as means over directions, with their range over an element's sites: Na +1.23 to +1.24, Ti +4.48 to +5.06, O −2.73 to −1.93.", "Static permittivity, with the ions free and the cell held: 30.7 along b, and from 10.9 to 85.0 in the plane of a and c, with a mean of 42.2. Of the 37.8 that the ions add to the mean, 12.4 comes from the vibration at 59 cm⁻¹ (kinetic energy 84% Na and 12% O), 4.71 from that at 156 cm⁻¹ (45% Na, 41% O and 15% Ti) and 3.59 from that at 100 cm⁻¹ (76% Na and 15% Ti). The polar vibrations' mean frequency, weighted by what each adds and taken over inverse squares, is 91 cm⁻¹.", "Optical vibrations at Γ, without the longitudinal shift, run from 58 to 853 cm⁻¹, and number 69. The lowest one's kinetic energy is 83% Na and 15% Ti, and the highest one's 81% O and 18% Ti. With the field that a long polar wave brings, the highest frequency in any direction is 891 cm⁻¹."]}, "run_times": {"this_calculation": ["Our DFT code, RPBE DFPT Γ-point phonons, permittivity and Born charges with their ground state (24 atoms, 30 k-points, 96-point k-mesh for the field's response in a reduced basis): 3.7 min on 16 vCPUs (AMD EPYC)."]}}